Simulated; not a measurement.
{"formula": "Sc4Pt5Zn", "space_group": "P4/mmm", "property": "plasma frequency and Fermi velocity", "method": {"name": "r²SCAN", "program": "The DFT code and BoltzTraP2 26.3.1", "known_error": "In our tests on 28 metals, its plasma frequencies missed the measured ones by 13% in the median and were mostly too high, most of all in the magnets Fe and FeSn, at 1.7 and 2.6 times the measured."}, "notes": ["BoltzTraP2 interpolated the bands from 795 irreducible k-points. The sums over the Fermi surface are at 300 K, without spin–orbit coupling. The plasma frequency is Drude's, unscreened. All electrons are taken to have one mean free path λ, which isn't calculated. Correlations that make electrons heavier are left out."], "structure": {"cell": {"a": 3.276, "c": 15.845}, "sites": [["Sc", "2g", 0, 0, 0.1052], ["Sc", "2g", 0, 0, 0.3136], ["Pt", "1c", 0.5, 0.5, 0], ["Pt", "2h", 0.5, 0.5, 0.2099], ["Pt", "2h", 0.5, 0.5, 0.411], ["Zn", "1b", 0, 0, 0.5]], "relaxed_in": "r²SCAN", "starting_structure": "a calculated one from the Alexandria database"}, "values": {"plasma_frequency_eV": 5.99, "rms_fermi_velocity_1e5_m_per_s": 7.0, "resistivity_times_mean_free_path_1e-16_ohm_m2": 10.0, "lowest_plasma_frequency_eV": 5.02, "highest_plasma_frequency_eV": 6.42, "resistivity_times_mean_free_path_along_best_axis_1e-16_ohm_m2": 9.2, "resistivity_times_mean_free_path_along_worst_axis_1e-16_ohm_m2": 12.3}, "ground_state": {"method": "r²SCAN", "program": "dft", "energy_above_hull_meV_per_atom": 25, "magnetic_order": "none"}, "notes_on_the_results": {"notes": ["The plasma frequency is 6.42 eV in the ab plane and 5.02 along c, with a root mean square of 5.99. On their own k-mesh, these sums have 0.48 states per eV and atom at the Fermi level.", "The resistivity times λ is 9.20 × 10⁻¹⁶ Ω m² in the ab plane and 12.3 along c, with a harmonic mean of 10.0."]}, "run_times": {"this_property": ["r²SCAN single point with band energies (10 atoms, 288 k-points, bands at 56 k-points): 17 s on 4 vCPUs (AMD EPYC).", "r²SCAN single point with band energies, 6 runs (10 atoms, 288 k-points): from 9 s (bands at 128 k-points) to 24 s (bands at 795 k-points) on 16 vCPUs (AMD EPYC), summing to 1.7 min.", "BoltzTraP2, band interpolation and Boltzmann transport, 4 runs (10 atoms, 7 bands): from 9 s (128 irreducible k-points) to 11 s (795 irreducible k-points) on 4 vCPUs (AMD EPYC), summing to 39 s.", "Together these used 31 vCPU-minutes."]}}